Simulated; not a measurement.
{"formula": "Na7Co2O6", "space_group": "Cc", "property": "surface energy and band edges", "of": {"face": "(1 1 0)", "terminations": ["2 Na, with O at 0.21 Å beneath it as cut", "Na, with Na at 0.08 Å and O at 0.23 Å beneath it as cut"]}, "method": {"name": "r²SCAN+U (U = 2.3 eV on Co) on a slab", "program": "dft"}, "notes": ["The cut breaks 17.5 Na–O (2.26 to 2.79 Å) bonds per nm², for the two new faces together.", "The slab's two sides differ, so its energy and stress are their means, and any pair of numbers is in the order of the terminations.", "In the slab, the orbitals that have a U started from the crystal's own filling. The free atoms were slightly shaken. The outer ions' other fillings weren't searched, and one may lie lower.", "The slab is bare and stoichiometric. A learned potential (PET-OMat) chose its cut and starting positions, from which r²SCAN+U relaxed it, with its middle held.", "The remaining notes are on the crystal's structure and ground state.", "In our tests on oxides, the gap in r²SCAN with a U missed measured ones by 0.5 eV on average, and was about as often too wide as too narrow.", "r²SCAN+U can choose the wrong magnetic order, or give one to a crystal that really has none.", "With a U, an order of the d orbitals can distort a crystal far more than it really does."], "caution": "Some of these results are doubtful; see the notes after them.", "values": {"mean_surface_energy_J_per_m2": null, "ionisation_energy_eV": null, "electron_affinity_eV": null}, "structure": {"cell": {"a": 14.459, "b": 5.753, "c": 10.585, "beta": 105.13}, "sites": [["Na", "4a", 0, 0.0324, 0], ["Na", "4a", 0.0499, 0.4597, 0.3904], ["Na", "4a", 0.1027, 0.0993, 0.7853], ["Na", "4a", 0.205, 0.1276, 0.5387], ["Na", "4a", 0.2639, 0.4316, 0.943], ["Na", "4a", 0.3257, 0.1394, 0.3439], ["Na", "4a", 0.4369, 0.0944, 0.0955], ["Co", "4a", 0.143, 0.3868, 0.1564], ["Co", "4a", 0.3893, 0.3858, 0.7317], ["O", "4a", 0.09, 0.3178, 0.6037], ["O", "4a", 0.1438, 0.234, 0.9979], ["O", "4a", 0.1732, 0.264, 0.3207], ["O", "4a", 0.3649, 0.2704, 0.5702], ["O", "4a", 0.3855, 0.2264, 0.8747], ["O", "4a", 0.4376, 0.3318, 0.2693]], "relaxed_in": "r²SCAN+U (U = 2.3 eV on Co)", "starting_structure": "a measured one from the Crystallography Open Database", "slab": {"atoms": 60, "thickness_A": 10.6, "surface_cell": {"a": 7.78, "b": 10.58, "gamma": 104.0}}}, "ground_state": {"method": "r²SCAN+U", "program": "dft", "energy_above_hull_meV_per_atom": 5, "magnetic_order": "ferrimagnetic"}, "notes_on_the_results": {"notes": ["Those differ slightly, which adds to the error of any difference between the runs, and can by itself fail a check.", "The slab, or the cell that it's set against, may not have kept the crystal's state of spins and orbitals. So its figures are unreliable, and none is given as a value.", "The remaining notes are on the crystal's structure and ground state.", "The crystal's relaxation began in space group C2/c with 30 atoms in the primitive cell, and didn't keep that symmetry."], "on_the_method": {"known_error": "None applies, since it gives no value."}}, "run_times": {"this_property": ["The learned potential PET-OMat, first guess at the structure, which DFT may not use (30 atoms): 12 s on 4 vCPUs (Intel Xeon).", "The learned potential PET-OMat, screening and relaxations of candidate slabs, 4 runs: from 79 s (at most 96 atoms, 1 face) to 9.8 min (at most 200 atoms, 5 faces) on 16 vCPUs (AMD EPYC), summing to 23 min.", "r²SCAN+U single point, with its SCF unconverged, 6 runs (90 atoms, spin-polarised, cell with vacuum): from 17 min (8 k-points) to 89 min (12 k-points) on 16 vCPUs, summing to 4.7 h.", "r²SCAN+U single point, with its SCF unconverged (90 atoms, 60 k-points, spin-polarised, cell with vacuum): 2.4 h on 32 vCPUs (Intel Xeon).", "r²SCAN+U single point, 3 runs (90 atoms, spin-polarised, cell with vacuum): from 48 min (6 k-points) to 3.7 h (8 k-points) on 32 vCPUs (Intel Xeon), summing to 6.2 h.", "r²SCAN+U single point (90 atoms, 8 k-points, spin-polarised, cell with vacuum): 30 min on 16 vCPUs (Intel Xeon).", "r²SCAN+U single point, 7 runs (spin-polarised): from 10 s (30 atoms, 32 k-points) to 90 min (90 atoms, 42 k-points, cell with vacuum) on 16 vCPUs, summing to 1.9 h.", "r²SCAN+U single point, unfinished, 4 runs (90 atoms, spin-polarised, cell with vacuum): from 16 min (60 k-points) to 5.0 h (6 k-points) on 32 vCPUs (Intel Xeon), summing to 15 h.", "r²SCAN+U single point, out of memory (90 atoms, 8 k-points, spin-polarised, cell with vacuum): 4 s on 16 vCPUs (AMD EPYC).", "r²SCAN+U single point, out of memory (90 atoms, 60 k-points, spin-polarised, cell with vacuum): 23 s on 32 vCPUs (Intel Xeon).", "r²SCAN+U relaxation in a fixed cell, 2 runs (spin-polarised): 29 s (30 atoms, 30 k-points, 7 steps) and 2.5 min (60 atoms, 6 k-points, cell with vacuum, 11 steps) on 16 vCPUs (AMD EPYC).", "r²SCAN+U single point with band energies (30 atoms, 25 k-points, bands at 1 k-point, spin-polarised): 20 s on 16 vCPUs (Intel Xeon).", "HSE06 single point with band energies (30 atoms, 25 k-points, bands at 2 k-points, spin-polarised): 67 s on 16 vCPUs (AMD EPYC).", "Together these used 884 vCPU-hours.", "These runs were for 6 cuts of its faces together."]}}